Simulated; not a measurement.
{"formula": "Nb2Te3", "space_group": "C2/m", "property": "surface energy and work function", "of": {"face": "(4 0 -1)", "terminations": ["Te, with Nb at 1.35 Å, Te at 1.60 Å and Nb at 2.09 Å beneath it as cut", "Te, with Nb at 1.19 Å, Te at 1.39 Å and Te at 2.10 Å beneath it as cut"]}, "method": {"name": "r²SCAN+rVV10 on a slab", "program": "dft", "known_error": "In our r²SCAN tests, work functions were 0.2 eV too low on average and up to 0.7 (37 faces of 16 crystals), and five elements' mean surface energies within 21% of measurement; compounds' are untested."}, "notes": ["The surface stress is rough: in our test on one face of a metal, it went from 0.8 to 1.9 N/m with the mesh and the thickness.", "The cut isn't flat, but goes round some atoms.", "The slab's two sides differ, so its energy and stress are their means, and any pair of numbers is in the order of the terminations.", "The slab is bare and stoichiometric. A learned potential (PET-OMat) chose its cut and starting positions, from which r²SCAN+rVV10 relaxed it, with its middle held. A reconstruction may have been missed, and no other thickness was tried.", "The values leave out spin–orbit coupling."], "values": {"mean_surface_energy_J_per_m2": 0.59, "work_function_eV": [4.34, 4.72], "mean_tensile_surface_stress_averaged_over_directions_N_per_m": 0.9, "outer_atoms_move_out_from_slab_middle_A": [{"Te": 0.12}, {"Te": -0.14}]}, "structure": {"cell": {"a": 15.147, "b": 3.696, "c": 10.548, "beta": 122.98}, "sites": [["Nb", "4i", 0.1683, 0, 0.3835], ["Nb", "4i", 0.2565, 0, 0.1268], ["Te", "4i", 0.0899, 0, 0.8246], ["Te", "4i", 0.3728, 0, 0.458], ["Te", "4i", 0.376, 0, 0.8478]], "relaxed_in": "r²SCAN+rVV10", "starting_structure": "a calculated one from the Materials Project", "slab": {"atoms": 30, "thickness_A": 11.1, "surface_cell": {"a": 3.7, "b": 18.22, "gamma": 84.2}}}, "ground_state": {"method": "r²SCAN+rVV10", "program": "dft", "energy_above_hull_meV_per_atom": 19, "magnetic_order": "none"}, "notes_on_the_results": {"notes": ["The cut breaks 9.0 Nb–Te (2.85 to 3.28 Å) bonds per nm², besides 1.5 Te–Te (3.36 Å) contacts, for the two new faces together.", "Another cut of this face gives 0.55 J/m², as the mean of its two sides."]}, "run_times": {"this_property": ["The learned potential PET-OMat, first guess at the structure, which DFT may not use (10 atoms): 10 s on 4 vCPUs (AMD EPYC).", "The learned potential PET-OMat, screening and relaxations of candidate slabs, 3 runs (at most 112 atoms): from 76 s (1 face) to 3.8 min (15 faces) on 16 vCPUs, summing to 6.6 min.", "r²SCAN+rVV10 relaxation in a fixed cell, 4 runs (30 atoms, cell with vacuum): from 6.4 min (40 k-points, 4 steps) to 14 min (20 k-points, 7 steps) on 16 vCPUs, summing to 39 min.", "r²SCAN+rVV10 single point, 7 runs: from 39 s (10 atoms, 960 k-points) to 4.1 min (30 atoms, 60 k-points, cell with vacuum) on 16 vCPUs (AMD EPYC), summing to 13 min.", "Together these used 16 vCPU-hours.", "These runs were for 4 cuts of its faces together."]}}